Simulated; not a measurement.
{"formula": "SrCa7Mn6Ti2O20", "space_group": "P1", "property": "electric field gradients and quadrupole couplings", "method": {"name": "r²SCAN+U (U = 1.7 eV on Mn and 1.4 eV on Ti)", "program": "dft", "known_error": "In our tests on 74 crystals, none a known magnet or with a U, 83 quadrupole couplings lay typically 10% from the measured ones, but small ones can be far off, and in four salts with nearly degenerate d orbitals Fe's Mössbauer splittings were mostly 1.6 to 3 times too large."}, "notes": ["The gradients are for atoms at rest. Vzz is the tensor's principal value of largest size. A coupling is the size of eQVzz/h, for the isotope's tabulated quadrupole moment Q (Stone, IAEA, INDC(NDS)-0833, 2021). A site's number counts its element's sites in the structure's order.", "The gradients are those of the magnetic state, whose order, uneven filling of the orbitals or slight distortion can give a site a gradient or an asymmetry that the structure's symmetry forbids. Where it makes a site's atoms differ, the largest is given. An NQR line leaves out the hyperfine field of that order, which would split it.", "The remaining notes are on the crystal's structure and ground state.", "r²SCAN+U can choose the wrong magnetic order, or give one to a crystal that really has none."], "caution": "Some of these results are doubtful; see the notes after them.", "values": {"sites": {"Sr": {"Vzz_1e21_V_per_m2": -5.69, "asymmetry": 0.63, "isotope": "87Sr", "quadrupole_coupling_size_MHz": 42.0, "highest_NQR_line_MHz": 6.77}, "Ca1": {"Vzz_1e21_V_per_m2": 5.16, "asymmetry": 0.17, "isotope": "43Ca", "quadrupole_coupling_size_MHz": 5.09, "highest_NQR_line_MHz": 1.09}, "Ca2": {"Vzz_1e21_V_per_m2": 4.08, "asymmetry": 0.49, "isotope": "43Ca", "quadrupole_coupling_size_MHz": 4.03, "highest_NQR_line_MHz": 0.841}, "Ca3": {"Vzz_1e21_V_per_m2": 3.6, "asymmetry": 0.59, "isotope": "43Ca", "quadrupole_coupling_size_MHz": 3.55, "highest_NQR_line_MHz": 0.733}, "Ca4": {"Vzz_1e21_V_per_m2": -3.44, "asymmetry": 0.25, "isotope": "43Ca", "quadrupole_coupling_size_MHz": 3.39, "highest_NQR_line_MHz": 0.723}, "Ca5": {"Vzz_1e21_V_per_m2": 3.48, "asymmetry": 0.36, "isotope": "43Ca", "quadrupole_coupling_size_MHz": 3.44, "highest_NQR_line_MHz": 0.727}, "Ca6": {"Vzz_1e21_V_per_m2": 3.42, "asymmetry": 0.95, "isotope": "43Ca", "quadrupole_coupling_size_MHz": 3.37, "highest_NQR_line_MHz": 0.652}, "Ca7": {"Vzz_1e21_V_per_m2": 2.13, "asymmetry": 0.24, "isotope": "43Ca", "quadrupole_coupling_size_MHz": 2.1, "highest_NQR_line_MHz": 0.448}, "Mn1": {"Vzz_1e21_V_per_m2": 4.36, "asymmetry": 0.09, "Vzz_axis": "towards a neighbouring O", "isotope": "55Mn", "quadrupole_coupling_size_MHz": 34.8, "highest_NQR_line_MHz": 10.4}, "Mn2": {"Vzz_1e21_V_per_m2": 7.28, "asymmetry": 0.12, "Vzz_axis": "at 71° to its shortest bond (to O)", "isotope": "55Mn", "quadrupole_coupling_size_MHz": 58.1, "highest_NQR_line_MHz": 17.4}, "Mn3": {"Vzz_1e21_V_per_m2": -7.81, "asymmetry": 0.87, "Vzz_axis": "towards a neighbouring O", "isotope": "55Mn", "quadrupole_coupling_size_MHz": 62.4, "highest_NQR_line_MHz": 16.9}, "Mn4": {"Vzz_1e21_V_per_m2": 3.49, "asymmetry": 0.2, "Vzz_axis": "towards a neighbouring O", "isotope": "55Mn", "quadrupole_coupling_size_MHz": 27.9, "highest_NQR_line_MHz": 8.29}, "Mn5": {"Vzz_1e21_V_per_m2": -1.7, "asymmetry": 0.44, "Vzz_axis": "at 15° to its shortest bond (to O)", "isotope": "55Mn", "quadrupole_coupling_size_MHz": 13.5, "highest_NQR_line_MHz": 3.93}, "Mn6": {"Vzz_1e21_V_per_m2": 3.56, "asymmetry": 0.48, "Vzz_axis": "at 76° to its shortest bond (to O)", "isotope": "55Mn", "quadrupole_coupling_size_MHz": 28.4, "highest_NQR_line_MHz": 8.19}, "Ti1": {"Vzz_1e21_V_per_m2": -5.04, "asymmetry": 0.64, "isotope": "49Ti", "quadrupole_coupling_size_MHz": 30.1, "highest_NQR_line_MHz": 6.17}, "Ti2": {"Vzz_1e21_V_per_m2": 8.06, "asymmetry": 0.97, "isotope": "49Ti", "quadrupole_coupling_size_MHz": 48.2, "highest_NQR_line_MHz": 9.28}, "O1": {"Vzz_1e21_V_per_m2": 1.57, "asymmetry": 0.96, "isotope": "17O", "quadrupole_coupling_size_MHz": 0.97, "highest_NQR_line_MHz": 0.258}, "O2": {"Vzz_1e21_V_per_m2": -2.93, "asymmetry": 0.53, "isotope": "17O", "quadrupole_coupling_size_MHz": 1.81, "highest_NQR_line_MHz": 0.519}, "O3": {"Vzz_1e21_V_per_m2": 6.76, "asymmetry": 0.49, "isotope": "17O", "quadrupole_coupling_size_MHz": 4.18, "highest_NQR_line_MHz": 1.2}, "O4": {"Vzz_1e21_V_per_m2": 1.41, "asymmetry": 0.65, "isotope": "17O", "quadrupole_coupling_size_MHz": 0.873, "highest_NQR_line_MHz": 0.244}, "O5": {"Vzz_1e21_V_per_m2": -1.26, "asymmetry": 0.97, "isotope": "17O", "quadrupole_coupling_size_MHz": 0.777, "highest_NQR_line_MHz": 0.207}, "O6": {"Vzz_1e21_V_per_m2": 1.37, "asymmetry": 0.95, "isotope": "17O", "quadrupole_coupling_size_MHz": 0.848, "highest_NQR_line_MHz": 0.226}, "O7": {"Vzz_1e21_V_per_m2": 8.08, "asymmetry": 0.18, "isotope": "17O", "quadrupole_coupling_size_MHz": 5.0, "highest_NQR_line_MHz": 1.49}, "O8": {"Vzz_1e21_V_per_m2": -1.97, "asymmetry": 0.87, "isotope": "17O", "quadrupole_coupling_size_MHz": 1.22, "highest_NQR_line_MHz": 0.33}, "O9": {"Vzz_1e21_V_per_m2": -2.0, "asymmetry": 1.0, "isotope": "17O", "quadrupole_coupling_size_MHz": 1.24, "highest_NQR_line_MHz": 0.327}, "O10": {"Vzz_1e21_V_per_m2": 7.95, "asymmetry": 0.15, "isotope": "17O", "quadrupole_coupling_size_MHz": 4.92, "highest_NQR_line_MHz": 1.47}, "O11": {"Vzz_1e21_V_per_m2": 7.64, "asymmetry": 0.43, "isotope": "17O", "quadrupole_coupling_size_MHz": 4.73, "highest_NQR_line_MHz": 1.37}, "O12": {"Vzz_1e21_V_per_m2": 5.32, "asymmetry": 0.24, "isotope": "17O", "quadrupole_coupling_size_MHz": 3.29, "highest_NQR_line_MHz": 0.977}, "O13": {"Vzz_1e21_V_per_m2": 7.43, "asymmetry": 0.25, "isotope": "17O", "quadrupole_coupling_size_MHz": 4.6, "highest_NQR_line_MHz": 1.36}, "O14": {"Vzz_1e21_V_per_m2": 6.95, "asymmetry": 0.29, "isotope": "17O", "quadrupole_coupling_size_MHz": 4.3, "highest_NQR_line_MHz": 1.27}, "O15": {"Vzz_1e21_V_per_m2": 5.92, "asymmetry": 0.64, "isotope": "17O", "quadrupole_coupling_size_MHz": 3.66, "highest_NQR_line_MHz": 1.03}, "O16": {"Vzz_1e21_V_per_m2": 3.01, "asymmetry": 0.84, "isotope": "17O", "quadrupole_coupling_size_MHz": 1.86, "highest_NQR_line_MHz": 0.505}, "O17": {"Vzz_1e21_V_per_m2": 6.88, "asymmetry": 0.43, "isotope": "17O", "quadrupole_coupling_size_MHz": 4.26, "highest_NQR_line_MHz": 1.24}, "O18": {"Vzz_1e21_V_per_m2": 7.25, "asymmetry": 0.28, "isotope": "17O", "quadrupole_coupling_size_MHz": 4.49, "highest_NQR_line_MHz": 1.33}, "O19": {"Vzz_1e21_V_per_m2": 7.53, "asymmetry": 0.47, "isotope": "17O", "quadrupole_coupling_size_MHz": 4.66, "highest_NQR_line_MHz": 1.34}, "O20": {"Vzz_1e21_V_per_m2": 7.59, "asymmetry": 0.33, "isotope": "17O", "quadrupole_coupling_size_MHz": 4.7, "highest_NQR_line_MHz": 1.38}}}, "structure": {"cell": {"a": 7.671, "b": 7.75, "c": 7.851, "alpha": 90.64, "beta": 90.05, "gamma": 90.51}, "sites": [["Sr", "1a", 0.0034, 0.0026, -0.007], ["Ca", "1a", 0.4851, 0.4911, 0.0113], ["Ca", "1a", 0.5117, 0.5008, 0.5826], ["Ca", "1a", 0.5114, 0.0191, 0.5803], ["Ca", "1a", 0.5239, -0.0012, 0.0286], ["Ca", "1a", 0.9453, -0.0235, 0.5276], ["Ca", "1a", 0.9531, 0.4857, 0.5819], ["Ca", "1a", 0.9433, 0.4885, 0.0206], ["Mn", "1a", 0.2396, 0.7428, 0.7595], ["Mn", "1a", 0.2439, 0.2457, 0.7565], ["Mn", "1a", 0.7186, 0.7429, 0.2863], ["Mn", "1a", 0.7389, 0.2448, 0.7995], ["Mn", "1a", 0.7406, 0.7478, 0.7832], ["Mn", "1a", 0.7336, 0.2467, 0.2948], ["Ti", "1a", 0.2207, 0.2591, 0.2956], ["Ti", "1a", 0.2261, 0.6963, 0.2711], ["O", "1a", 0.002, 0.2218, 0.3599], ["O", "1a", 0.0107, 0.7799, 0.221], ["O", "1a", 0.2023, 0.991, 0.7149], ["O", "1a", 0.2133, 0.4711, 0.1803], ["O", "1a", 0.2383, 0.6762, 0.4968], ["O", "1a", 0.2763, 0.1071, 0.1341], ["O", "1a", 0.2813, 0.4964, 0.7918], ["O", "1a", 0.346, 0.2603, 0.489], ["O", "1a", 0.4333, 0.7526, 0.1761], ["O", "1a", 0.4904, 0.214, 0.8217], ["O", "1a", 0.4907, 0.7858, 0.7913], ["O", "1a", 0.683, 0.003, 0.3245], ["O", "1a", 0.7155, 0.2854, 0.5402], ["O", "1a", 0.7105, 0.5068, 0.8264], ["O", "1a", 0.7091, 0.4884, 0.2317], ["O", "1a", 0.7596, 0.7068, 0.5327], ["O", "1a", 0.7684, 0.9898, 0.7628], ["O", "1a", 0.7601, 0.2053, 0.0555], ["O", "1a", 0.9912, 0.7123, 0.8239], ["O", "1a", 0.9918, 0.2822, 0.7956]], "relaxed_in": "r²SCAN+U (U = 1.7 eV on Mn and 1.4 eV on Ti)", "starting_structure": "a calculated one from the Materials Project"}, "ground_state": {"method": "r²SCAN+U", "program": "dft", "energy_above_hull_meV_per_atom": 99, "magnetic_order": "ferrimagnetic", "kind_of_order_is_decided_in_this_method": false}, "notes_on_the_results": {"notes": ["By Löwdin's projections, Mn1's d orbitals hold 5.10 electrons, and dxy + dx²−y² − (dxz + dyz)/2 − dz² is −0.18, with z along the axis of Vzz; Mn2's d orbitals hold 5.13 electrons, and dxy + dx²−y² − (dxz + dyz)/2 − dz² is −0.12, with z along the axis of Vzz; Mn3's d orbitals hold 5.24 electrons, and dxy + dx²−y² − (dxz + dyz)/2 − dz² is −0.03, with z along the axis of Vzz. These counts move charge from anions to cations, so they compare only between sites with like neighbours, and to about 0.03 electron. A positive imbalance makes Vzz more positive, but uneven p orbitals, which aren't counted, often outweigh it.", "At Sr, Ca1, Ca2, Ca3, Ca4, Ca5, Ca6, Ca7, Ti1, Ti2, O1, O2, O3, O4, O5, O6, O7, O8, O9, O10, O11, O12, O13, O14, O15, O16, O17, O18, O19 and O20, a coarser mesh of k-points may change the gradient by up to a quarter, or by 0.04 × 10²¹ V/m² where it is small.", "Where the asymmetry is near 1, Vzz's sign and axis say little.", "The remaining notes are on the crystal's structure and ground state.", "The electrons with a U may settle in several states, and this is the lowest that a search found in this cell.", "The crystal comes out as a metal with its U, which suits insulators: a U favours moments, and an order of charges or orbitals that would open a gap can be missed."]}, "run_times": {"this_property": ["r²SCAN+U single point with electric field gradients, 2 runs (36 atoms, spin-polarised): 3.4 min (108 k-points) and 13 min (240 k-points) on 16 vCPUs.", "r²SCAN+U single point (36 atoms, 200 k-points, spin-polarised): 8.0 min on 16 vCPUs (AMD EPYC).", "Together these used 6.4 vCPU-hours."]}}